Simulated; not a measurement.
{"formula": "Sr2ThHfP4", "space_group": "P2/m", "property": "electric field gradients and quadrupole couplings", "method": {"name": "r²SCAN+rVV10", "program": "dft", "known_error": "In our tests on 74 crystals, 83 quadrupole couplings of various elements lay typically 10% from the measured ones, and within 25% four times in five, though small ones can be far off."}, "notes": ["The gradients are for atoms at rest. Vzz is the tensor's principal value of largest size. A coupling is the size of eQVzz/h, for the isotope's tabulated quadrupole moment Q (Stone, IAEA, INDC(NDS)-0833, 2021). A site's number counts its element's sites in the structure's order.", "Spin–orbit coupling is left out, which can move the gradients at and beside Th and Hf. In our tests it moved some heavy elements' by next to nothing, and Bi's in Bi₂Se₃ by over half.", "We haven't compared a gradient at Th with measurement, so the known error doesn't cover it."], "caution": "The crystal's structure or ground state is in some doubt; see the notes after the results.", "values": {"sites": {"Sr1": {"Vzz_1e21_V_per_m2": -1.72, "asymmetry": 0.31, "isotope": "87Sr", "quadrupole_coupling_size_MHz": 12.7, "highest_NQR_line_MHz": 2.09}, "Sr2": {"Vzz_1e21_V_per_m2": -2.26, "asymmetry": 0.17, "isotope": "87Sr", "quadrupole_coupling_size_MHz": 16.6, "highest_NQR_line_MHz": 2.77}, "Th": {"Vzz_1e21_V_per_m2": 5.87, "asymmetry": 0.27, "isotope": "229Th", "quadrupole_coupling_size_MHz": 442, "highest_NQR_line_MHz": 131}, "Hf": {"Vzz_1e21_V_per_m2": -5.43, "asymmetry": 0.14, "Vzz_axis": "towards a neighbouring P", "isotope": "177Hf", "quadrupole_coupling_size_MHz": 443, "highest_NQR_line_MHz": 94.7}, "P1": {"Vzz_1e21_V_per_m2": 2.16, "asymmetry": 0.43}, "P2": {"Vzz_1e21_V_per_m2": -2.5, "asymmetry": 0.24}}}, "structure": {"cell": {"a": 7.063, "b": 4.088, "c": 7.32, "beta": 108.67}, "sites": [["Sr", "1a", 0, 0, 0], ["Sr", "1e", 0.5, 0.5, 0], ["Th", "1f", 0, 0.5, 0.5], ["Hf", "1g", 0.5, 0, 0.5], ["P", "2m", 0.2579, 0, 0.72], ["P", "2n", 0.278, 0.5, 0.2875]], "relaxed_in": "r²SCAN+rVV10", "starting_structure": "a calculated one from the Alexandria database"}, "ground_state": {"method": "r²SCAN+rVV10", "program": "dft", "energy_above_hull_meV_per_atom": 43, "magnetic_order": "none"}, "notes_on_the_results": {"notes": ["At Sr1, Sr2, Th, P1 and P2, a coarser mesh of k-points may change the gradient by up to a quarter, or by 0.04 × 10²¹ V/m² where it is small.", "The remaining notes are on the crystal's structure and ground state.", "The ground state's bands, in r²SCAN+rVV10, touch or overlap only slightly, and that functional can close a real gap."]}, "run_times": {"this_property": ["r²SCAN+rVV10 single point with electric field gradients, 2 runs (8 atoms): 23 s (972 k-points) and 50 s (1,936 k-points) on 16 vCPUs (Intel Xeon)."]}}